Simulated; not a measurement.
{"formula": "AcGaO3", "space_group": "Pm-3m", "property": "spin–orbit splittings at the band edges", "method": {"name": "r²SCAN with spin–orbit coupling", "program": "dft", "known_error": "In our tests on 11 semiconductors with no atom heavier than tellurium, r²SCAN's split-off energies were typically 5% under the measured ones (in Carrier and Wei, arXiv:cond-mat/0403409), while its gaps are usually too narrow, and its spin splittings have had only one test against measurement (Sakano et al., arXiv:1205.3005)."}, "notes": ["The bands, and so the gap, were made self-consistent with spin–orbit coupling, with no atom moved.", "The crystal has an inversion, which with time reversal keeps every level twofold, so no band's spins are split.", "The remaining notes are on the crystal's structure and ground state.", "The gap in r²SCAN is typically 20 to 30% too narrow, by our tests."], "values": {"r²SCAN_gap_without_the_coupling_eV": 3.92, "r²SCAN_gap_with_the_coupling_eV": 3.89, "valence_top_at": "Γ", "conduction_bottom_at": "Γ", "valence_spin_splitting_meV": 0, "valence_spin_splitting_coefficient_α_eV_Å": 0, "conduction_spin_splitting_meV": 0, "conduction_spin_splitting_coefficient_α_eV_Å": 0}, "structure": {"cell": {"a": 3.944}, "sites": [["Ga", "1a", 0, 0, 0], ["Ac", "1b", 0.5, 0.5, 0.5], ["O", "3d", 0.5, 0, 0]], "relaxed_in": "r²SCAN", "starting_structure": "a calculated one from the Materials Project"}, "ground_state": {"method": "r²SCAN", "program": "dft", "energy_above_hull_meV_per_atom": 0, "magnetic_order": "none"}, "notes_on_the_results": {"notes": ["Without the coupling, neither edge is a threefold level that lies clear of the other bands, so no split-off energy is given."]}, "run_times": {"this_property": ["r²SCAN+SOC single point with band energies (5 atoms, 128 k-points, with a search for the band edges over many further k-points): 45 s on 4 vCPUs (Intel Xeon)."]}}